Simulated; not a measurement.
{"material": "amorphous B₀.₆Si₀.₄O₁.₇ on GaN", "family": "amorphous insulators on GaN and silicon carbide", "design": {"channel": "GaN", "host": "B", "guest": "Si", "share": 0.4, "nitrogen": 0}, "what": "one periodic stack of amorphous B₀.₆Si₀.₄O₁.₇ and GaN(0001), with two interfaces", "formula": "Ga120B30H18N120O94Si20", "method": "Quenched from the melt with the learned potential PET-MAD, and partly relaxed in r²SCAN with the channel's inner planes held. The barriers use this stack's line-up, HSE06 edges for the channel, and dielectric-dependent PBE0 edges for the vibrating glass. The channel is two mirrored halves, whose backs are capped with hydrogen and face each other across a gap.", "check_against_measurements": {"summary": "Barriers for holes were compared with 18 photoemission values from three groups, mostly of simple oxides on GaN. A change of insulator within one group's values was 0.63 eV off, against 1.03 eV for predicting no change, but among the metal oxides alone it was hardly better than predicting no change. Barriers for electrons failed the same check (1.6 eV off, no better than no change), and oxynitrides, the interface's own dipole and the other properties are unchecked.", "properties": {"barrier for holes": {"bar": "missed, with an error in a change of 0.63 eV, where 0.5 was allowed and predicting no change gives 1.03", "least_change_taken_as_resolved": "0.65 eV"}}, "failed": {"barrier for electrons": "an error in a change of 1.63 eV, against a bar of 0.50 and 1.60 for predicting no change"}}, "known_limit": "Against 12 measured cases on GaN and SiC, ten of this method's conduction edges were within about 0.8 eV, as often high as low. MgO's was about 3 eV too low, and that of an oxide of Al and Ti 1.5 eV too high. So a change in the barrier for electrons between insulators was no better than predicting none.", "caveats": ["By our own rule, a cell is partly crystallised if its cations' strongest Bragg peak is over half a perfect crystal's. Glassy ones have 0.15 to 0.4 of it, and some lie between.", "The hybrid's gaps of these glasses can miss those of real films by about 2 eV either way. Silica's is 9.9 eV against a measured 8.9 (Afanas'ev and Stesmans, 2000), and MgO's barriers on GaN are 2.3 eV for holes and 0.1 for electrons, against a measured 1.2 and 2.8 (Supardan and colleagues, 2019)."], "quench_ps": 13.8, "partly_crystallised": false, "strongest_bragg_peak_of_the_cations": 0.149, "barriers_ev": {"electrons": 3.8, "holes": 3.534}, "r2scan_gap_at_one_k_point_ev": 2.352, "largest_force_left_ev_angstrom": 0.067, "structure_from_learned_potential": {"lattice_angstrom": [[9.567, 5.524, 0.0], [-9.567, 5.524, 0.0], [0.0, 0.0, 49.688]], "sites_fractional": [["Ga", 0.014, 0.5072, 0.5666], ["Ga", 0.1709, 0.8408, 0.5648], ["Ga", 0.0019, 0.0054, 0.5657], ["Ga", 0.1718, 0.3346, 0.5628], ["Ga", 0.3229, 0.6589, 0.5621], ["Ga", 0.3348, 0.1699, 0.5641], ["Ga", 0.5033, 0.5029, 0.5638], ["Ga", 0.6608, 0.8427, 0.5645], ["Ga", 0.4987, 0.0014, 0.5627], ["Ga", 0.6673, 0.3341, 0.5645], ["Ga", 0.8345, 0.6696, 0.5619], ["Ga", 0.8397, 0.1684, 0.568], ["N", 0.1629, 0.6738, 0.5507], ["N", 0.3353, 0.0039, 0.5502], ["N", 0.168, 0.1664, 0.5509], ["N", 0.34, 0.5019, 0.5496], ["N", 0.4896, 0.8293, 0.5507], ["N", 0.5035, 0.3365, 0.5516], ["N", 0.6698, 0.677, 0.5519], ["N", 0.8332, 0.0024, 0.5521], ["N", 0.6713, 0.1677, 0.5534], ["N", 0.8398, 0.5025, 0.5521], ["N", 0.0014, 0.8377, 0.5527], ["N", 0.0022, 0.3374, 0.5528], ["Ga", 0.1652, 0.6674, 0.5121], ["Ga", 0.3333, 0.0002, 0.5119], ["Ga", 0.1669, 0.1663, 0.5123], ["Ga", 0.3345, 0.5001, 0.5115], ["Ga", 0.4984, 0.8323, 0.5119], ["Ga", 0.5002, 0.3335, 0.5124], ["Ga", 0.6666, 0.6684, 0.5124], ["Ga", 0.8337, 0.0008, 0.513], ["Ga", 0.6683, 0.167, 0.5131], ["Ga", 0.835, 0.5, 0.5127], ["Ga", 0.001, 0.8348, 0.5128], ["Ga", 0.9997, 0.334, 0.5131], ["N", 0.0, 0.5, 0.4995], ["N", 0.1667, 0.8333, 0.4995], ["N", 0.0, 0.0, 0.4995], ["N", 0.1667, 0.3333, 0.4995], ["N", 0.3333, 0.6667, 0.4995], ["N", 0.3333, 0.1667, 0.4995], ["N", 0.5, 0.5, 0.4995], ["N", 0.6667, 0.8333, 0.4995], ["N", 0.5, 0.0, 0.4995], ["N", 0.6667, 0.3333, 0.4995], ["N", 0.8333, 0.6667, 0.4995], ["N", 0.8333, 0.1667, 0.4995], ["Ga", 0.0, 0.5, 0.4601], ["Ga", 0.1667, 0.8333, 0.4601], ["Ga", 0.0, 0.0, 0.4601], ["Ga", 0.1667, 0.3333, 0.4601], ["Ga", 0.3333, 0.6667, 0.4601], ["Ga", 0.3333, 0.1667, 0.4601], ["Ga", 0.5, 0.5, 0.4601], ["Ga", 0.6667, 0.8333, 0.4601], ["Ga", 0.5, 0.0, 0.4601], ["Ga", 0.6667, 0.3333, 0.4601], ["Ga", 0.8333, 0.6667, 0.4601], ["Ga", 0.8333, 0.1667, 0.4601], ["N", 0.1667, 0.6667, 0.4473], ["N", 0.3333, 1.0, 0.4473], ["N", 0.1667, 0.1667, 0.4473], ["N", 0.3333, 0.5, 0.4473], ["N", 0.5, 0.8333, 0.4473], ["N", 0.5, 0.3333, 0.4473], ["N", 0.6667, 0.6667, 0.4473], ["N", 0.8333, 1.0, 0.4473], ["N", 0.6667, 0.1667, 0.4473], ["N", 0.8333, 0.5, 0.4473], ["N", 0.0, 0.8333, 0.4473], ["N", 1.0, 0.3333, 0.4473], ["Ga", 0.1667, 0.6667, 0.4079], ["Ga", 0.3333, 1.0, 0.4079], ["Ga", 0.1667, 0.1667, 0.4079], ["Ga", 0.3333, 0.5, 0.4079], ["Ga", 0.5, 0.8333, 0.4079], ["Ga", 0.5, 0.3333, 0.4079], ["Ga", 0.6667, 0.6667, 0.4079], ["Ga", 0.8333, 1.0, 0.4079], ["Ga", 0.6667, 0.1667, 0.4079], ["Ga", 0.8333, 0.5, 0.4079], ["Ga", 0.0, 0.8333, 0.4079], ["Ga", 1.0, 0.3333, 0.4079], ["N", 0.0, 0.5, 0.395], ["N", 0.1667, 0.8333, 0.395], ["N", 0.0, 0.0, 0.395], ["N", 0.1667, 0.3333, 0.395], ["N", 0.3333, 0.6667, 0.395], ["N", 0.3333, 0.1667, 0.395], ["N", 0.5, 0.5, 0.395], ["N", 0.6667, 0.8333, 0.395], ["N", 0.5, 0.0, 0.395], ["N", 0.6667, 0.3333, 0.395], ["N", 0.8333, 0.6667, 0.395], ["N", 0.8333, 0.1667, 0.395], ["Ga", 0.0, 0.5, 0.3556], ["Ga", 0.1667, 0.8333, 0.3556], ["Ga", 0.0, 0.0, 0.3556], ["Ga", 0.1667, 0.3333, 0.3556], ["Ga", 0.3333, 0.6667, 0.3556], ["Ga", 0.3333, 0.1667, 0.3556], ["Ga", 0.5, 0.5, 0.3556], ["Ga", 0.6667, 0.8333, 0.3556], ["Ga", 0.5, 0.0, 0.3556], ["Ga", 0.6667, 0.3333, 0.3556], ["Ga", 0.8333, 0.6667, 0.3556], ["Ga", 0.8333, 0.1667, 0.3556], ["N", 0.1667, 0.6667, 0.3427], ["N", 0.3333, 1.0, 0.3427], ["N", 0.1667, 0.1667, 0.3427], ["N", 0.3333, 0.5, 0.3427], ["N", 0.5, 0.8333, 0.3427], ["N", 0.5, 0.3333, 0.3427], ["N", 0.6667, 0.6667, 0.3427], ["N", 0.8333, 1.0, 0.3427], ["N", 0.6667, 0.1667, 0.3427], ["N", 0.8333, 0.5, 0.3427], ["N", 0.0, 0.8333, 0.3427], ["N", 1.0, 0.3333, 0.3427], ["H", 0.3333, 1.0, 0.3222], ["H", 0.1667, 0.1667, 0.3222], ["H", 0.3333, 0.5, 0.3222], ["H", 0.5, 0.8333, 0.3222], ["H", 0.6667, 0.6667, 0.3222], ["H", 0.6667, 0.1667, 0.3222], ["H", 0.8333, 0.5, 0.3222], ["H", 0.0, 0.8333, 0.3222], ["H", 1.0, 0.3333, 0.3222], ["Ga", 0.9965, 0.4953, 0.0004], ["Ga", 0.1652, 0.8388, 0.0006], ["Ga", 0.9882, 0.9944, 0.0004], ["Ga", 0.1635, 0.3284, 0.9993], ["Ga", 0.3253, 0.6637, 0.0009], ["Ga", 0.3313, 0.1671, 0.9996], ["Ga", 0.4975, 0.4977, 0.9994], ["Ga", 0.6612, 0.8359, 0.004], ["Ga", 0.4996, 0.0018, 0.9992], ["Ga", 0.659, 0.3302, 0.9987], ["Ga", 0.8346, 0.6647, 0.9984], ["Ga", 0.8302, 0.1698, 0.0022], ["N", 0.1579, 0.6668, 0.0127], ["N", 0.3341, 0.0011, 0.0126], ["N", 0.159, 0.1596, 0.0122], ["N", 0.3297, 0.4979, 0.0122], ["N", 0.4917, 0.8308, 0.0134], ["N", 0.4967, 0.3336, 0.0143], ["N", 0.6676, 0.6681, 0.0116], ["N", 0.8281, 0.0026, 0.0147], ["N", 0.6621, 0.1672, 0.0133], ["N", 0.8305, 0.4964, 0.0116], ["N", 0.9952, 0.8314, 0.0132], ["N", 0.0015, 0.3357, 0.0141], ["Ga", 0.165, 0.6666, 0.0522], ["Ga", 0.3342, 0.0009, 0.0519], ["Ga", 0.1661, 0.1658, 0.0516], ["Ga", 0.3331, 0.4991, 0.0517], ["Ga", 0.4983, 0.8335, 0.0526], ["Ga", 0.4999, 0.3332, 0.0523], ["Ga", 0.667, 0.6656, 0.0518], ["Ga", 0.8338, 0.0012, 0.0532], ["Ga", 0.6656, 0.1671, 0.0521], ["Ga", 0.8325, 0.4989, 0.0515], ["Ga", 0.9991, 0.8328, 0.0521], ["Ga", 0.001, 0.3341, 0.0527], ["N", 0.0, 0.5, 0.0652], ["N", 0.1667, 0.8333, 0.0652], ["N", 0.0, 0.0, 0.0652], ["N", 0.1667, 0.3333, 0.0652], ["N", 0.3333, 0.6667, 0.0652], ["N", 0.3333, 0.1667, 0.0652], ["N", 0.5, 0.5, 0.0652], ["N", 0.6667, 0.8333, 0.0652], ["N", 0.5, 0.0, 0.0652], ["N", 0.6667, 0.3333, 0.0652], ["N", 0.8333, 0.6667, 0.0652], ["N", 0.8333, 0.1667, 0.0652], ["Ga", 0.0, 0.5, 0.1045], ["Ga", 0.1667, 0.8333, 0.1045], ["Ga", 0.0, 0.0, 0.1045], ["Ga", 0.1667, 0.3333, 0.1045], ["Ga", 0.3333, 0.6667, 0.1045], ["Ga", 0.3333, 0.1667, 0.1045], ["Ga", 0.5, 0.5, 0.1045], ["Ga", 0.6667, 0.8333, 0.1045], ["Ga", 0.5, 0.0, 0.1045], ["Ga", 0.6667, 0.3333, 0.1045], ["Ga", 0.8333, 0.6667, 0.1045], ["Ga", 0.8333, 0.1667, 0.1045], ["N", 0.1667, 0.6667, 0.1174], ["N", 0.3333, 1.0, 0.1174], ["N", 0.1667, 0.1667, 0.1174], ["N", 0.3333, 0.5, 0.1174], ["N", 0.5, 0.8333, 0.1174], ["N", 0.5, 0.3333, 0.1174], ["N", 0.6667, 0.6667, 0.1174], ["N", 0.8333, 1.0, 0.1174], ["N", 0.6667, 0.1667, 0.1174], ["N", 0.8333, 0.5, 0.1174], ["N", 0.0, 0.8333, 0.1174], ["N", 1.0, 0.3333, 0.1174], ["Ga", 0.1667, 0.6667, 0.1568], ["Ga", 0.3333, 1.0, 0.1568], ["Ga", 0.1667, 0.1667, 0.1568], ["Ga", 0.3333, 0.5, 0.1568], ["Ga", 0.5, 0.8333, 0.1568], ["Ga", 0.5, 0.3333, 0.1568], ["Ga", 0.6667, 0.6667, 0.1568], ["Ga", 0.8333, 1.0, 0.1568], ["Ga", 0.6667, 0.1667, 0.1568], ["Ga", 0.8333, 0.5, 0.1568], ["Ga", 0.0, 0.8333, 0.1568], ["Ga", 1.0, 0.3333, 0.1568], ["N", 0.0, 0.5, 0.1697], ["N", 0.1667, 0.8333, 0.1697], ["N", 0.0, 0.0, 0.1697], ["N", 0.1667, 0.3333, 0.1697], ["N", 0.3333, 0.6667, 0.1697], ["N", 0.3333, 0.1667, 0.1697], ["N", 0.5, 0.5, 0.1697], ["N", 0.6667, 0.8333, 0.1697], ["N", 0.5, 0.0, 0.1697], ["N", 0.6667, 0.3333, 0.1697], ["N", 0.8333, 0.6667, 0.1697], ["N", 0.8333, 0.1667, 0.1697], ["Ga", 0.0, 0.5, 0.2091], ["Ga", 0.1667, 0.8333, 0.2091], ["Ga", 0.0, 0.0, 0.2091], ["Ga", 0.1667, 0.3333, 0.2091], ["Ga", 0.3333, 0.6667, 0.2091], ["Ga", 0.3333, 0.1667, 0.2091], ["Ga", 0.5, 0.5, 0.2091], ["Ga", 0.6667, 0.8333, 0.2091], ["Ga", 0.5, 0.0, 0.2091], ["Ga", 0.6667, 0.3333, 0.2091], ["Ga", 0.8333, 0.6667, 0.2091], ["Ga", 0.8333, 0.1667, 0.2091], ["N", 0.1667, 0.6667, 0.222], ["N", 0.3333, 1.0, 0.222], ["N", 0.1667, 0.1667, 0.222], ["N", 0.3333, 0.5, 0.222], ["N", 0.5, 0.8333, 0.222], ["N", 0.5, 0.3333, 0.222], ["N", 0.6667, 0.6667, 0.222], ["N", 0.8333, 1.0, 0.222], ["N", 0.6667, 0.1667, 0.222], ["N", 0.8333, 0.5, 0.222], ["N", 0.0, 0.8333, 0.222], ["N", 1.0, 0.3333, 0.222], ["H", 0.3333, 1.0, 0.2425], ["H", 0.1667, 0.1667, 0.2425], ["H", 0.3333, 0.5, 0.2425], ["H", 0.5, 0.8333, 0.2425], ["H", 0.6667, 0.6667, 0.2425], ["H", 0.6667, 0.1667, 0.2425], ["H", 0.8333, 0.5, 0.2425], ["H", 0.0, 0.8333, 0.2425], ["H", 1.0, 0.3333, 0.2425], ["O", 0.442, 0.253, 0.7977], ["O", 0.3819, 0.2937, 0.8712], ["O", 0.2864, 0.225, 0.6644], ["B", 0.9261, 0.2014, 0.7593], ["B", 0.5261, 0.9059, 0.6117], ["O", 0.5648, 0.254, 0.8571], ["O", 0.2553, 0.019, 0.6954], ["O", 0.3371, 0.6878, 0.6707], ["O", 0.0894, 0.18, 0.6983], ["Si", 0.5827, 0.1927, 0.7513], ["O", 0.0098, 0.0241, 0.6018], ["O", 0.7942, 0.6173, 0.6014], ["O", 0.7844, 0.3414, 0.6753], ["O", 0.8834, 0.5476, 0.6496], ["O", 0.192, 0.9138, 0.7384], ["O", 0.5063, 0.9197, 0.885], ["O", 0.1505, 0.5308, 0.7922], ["B", 0.7329, 0.5916, 0.7094], ["B", 0.245, 0.7846, 0.851], ["O", 0.2231, 0.0968, 0.7772], ["Si", 0.1132, 0.9704, 0.7576], ["Si", 0.2342, 0.5409, 0.6561], ["O", 0.3293, 0.0193, 0.6452], ["O", 0.9634, 0.2527, 0.9194], ["O", 0.8187, 0.6034, 0.908], ["O", 0.821, 0.1003, 0.8758], ["B", 0.4591, 0.7872, 0.659], ["O", 0.1504, 0.0073, 0.891], ["Si", 0.4918, 0.3341, 0.9529], ["B", 0.1147, 0.8206, 0.9427], ["Si", 0.4501, 0.4051, 0.8957], ["Si", 0.5943, 0.9358, 0.9443], ["O", 0.0274, 0.3386, 0.763], ["Si", 0.1242, 0.6436, 0.8071], ["O", 0.994, 0.31, 0.8104], ["Si", 0.8659, 0.0987, 0.9065], ["Si", 0.156, 0.2517, 0.6698], ["O", 0.8036, 0.7778, 0.6655], ["O", 0.5269, 0.0027, 0.9627], ["O", 0.3433, 0.0656, 0.8624], ["O", 0.6128, 0.9243, 0.7182], ["O", 0.358, 0.15, 0.5996], ["O", 0.3169, 0.5242, 0.6313], ["Si", 0.6097, 0.3688, 0.7947], ["Si", 0.3449, 0.12, 0.6704], ["B", 0.3043, 0.5514, 0.9032], ["O", 0.6264, 0.7343, 0.7577], ["B", 0.8058, 0.4956, 0.6046], ["O", 0.7022, 0.3667, 0.6013], ["O", 0.6671, 0.8689, 0.9656], ["O", 0.6309, 0.3312, 0.9627], ["O", 0.1632, 0.8897, 0.9651], ["B", 0.6704, 0.3824, 0.8492], ["O", 0.4222, 0.5352, 0.7528], ["O", 0.5432, 0.5317, 0.5998], ["B", 0.5032, 0.9327, 0.8576], ["Si", 0.9647, 0.0769, 0.7175], ["O", 0.8687, 0.6519, 0.962], ["O", 0.1986, 0.4129, 0.6759], ["O", 0.005, 0.8387, 0.7761], ["Si", 0.5875, 0.5692, 0.7555], ["Si", 0.1693, 0.6038, 0.9443], ["O", 0.1609, 0.659, 0.8387], ["O", 0.6551, 0.2381, 0.7223], ["O", 0.2934, 0.6691, 0.9652], ["O", 0.5476, 0.0354, 0.7588], ["O", 0.3509, 0.1986, 0.9638], ["O", 0.482, 0.3297, 0.92], ["O", 0.0524, 0.1982, 0.6443], ["B", 0.0495, 0.7598, 0.7884], ["B", 0.7243, 0.5383, 0.8877], ["O", 0.8451, 0.2033, 0.9664], ["O", 0.6252, 0.0145, 0.8444], ["O", 0.7425, 0.5207, 0.688], ["O", 0.1277, 0.7154, 0.9321], ["O", 0.6251, 0.9019, 0.5973], ["B", 0.7781, 0.832, 0.6428], ["O", 0.8625, 0.1173, 0.7812], ["O", 0.5024, 0.4804, 0.9631], ["B", 0.0402, 0.9616, 0.9076], ["O", 0.8247, 0.9684, 0.639], ["O", 0.8558, 0.9561, 0.6976], ["O", 0.4179, 0.7563, 0.7519], ["O", 0.7259, 0.0211, 0.9244], ["O", 0.9109, 0.9355, 0.9662], ["O", 0.336, 0.4492, 0.9024], ["O", 0.0243, 0.4707, 0.9585], ["B", 0.2526, 0.478, 0.607], ["O", 0.4718, 0.9914, 0.6018], ["O", 0.2189, 0.5663, 0.5926], ["Si", 0.4878, 0.9078, 0.7374], ["B", 0.6199, 0.9506, 0.6913], ["Si", 0.9894, 0.3006, 0.9511], ["B", 0.4286, 0.2063, 0.8635], ["B", 0.7641, 0.0688, 0.8505], ["O", 0.8857, 0.1796, 0.6036], ["O", 0.2208, 0.3513, 0.5979], ["O", 0.1812, 0.8311, 0.869], ["O", 0.0234, 0.0196, 0.7408], ["O", 0.9494, 0.5252, 0.6066], ["O", 0.9694, 0.6284, 0.7996], ["O", 0.6001, 0.5385, 0.8871], ["O", 0.3847, 0.9261, 0.7162], ["Si", 0.849, 0.7032, 0.9334], ["B", 0.4529, 0.7998, 0.8996], ["O", 0.4323, 0.1895, 0.7517], ["O", 0.0152, 0.8464, 0.9256], ["O", 0.8927, 0.1519, 0.7336], ["O", 0.7517, 0.7736, 0.9341], ["O", 0.0923, 0.5369, 0.6455], ["Si", 0.6479, 0.2154, 0.69], ["B", 0.2777, 0.9548, 0.7167], ["O", 0.678, 0.3011, 0.7748], ["O", 0.694, 0.7336, 0.6243], ["O", 0.8483, 0.0895, 0.829], ["O", 0.1942, 0.5316, 0.9186], ["O", 0.5086, 0.2093, 0.6785], ["B", 0.7856, 0.8665, 0.955], ["B", 0.2247, 0.968, 0.8745], ["B", 0.9828, 0.5366, 0.6346], ["O", 0.1247, 0.302, 0.9632], ["O", 0.4566, 0.8305, 0.6336], ["B", 0.8063, 0.4725, 0.6716], ["O", 0.9524, 0.0124, 0.9079], ["O", 0.5792, 0.8416, 0.6737], ["O", 0.6409, 0.5199, 0.7296], ["O", 0.1904, 0.7982, 0.792], ["B", 0.058, 0.3926, 0.7884], ["O", 0.1973, 0.8654, 0.6013], ["B", 0.8986, 0.1702, 0.8068], ["B", 0.4823, 0.6799, 0.7543], ["Si", 0.9453, 0.0963, 0.6211], ["O", 0.7589, 0.477, 0.8678], ["B", 0.6677, 0.6221, 0.6096], ["O", 0.3824, 0.8571, 0.8436], ["B", 0.8254, 0.8246, 0.6912], ["Si", 0.328, 0.0061, 0.6129], ["O", 0.6221, 0.5085, 0.7818], ["O", 0.6923, 0.4126, 0.8227], ["B", 0.3639, 0.1791, 0.7758], ["O", 0.6543, 0.0781, 0.6812], ["O", 0.3762, 0.6714, 0.8879], ["O", 0.8102, 0.7338, 0.7114], ["O", 0.4783, 0.8076, 0.9264]]}, "structure_after_r2scan": {"lattice_angstrom": [[9.567, 5.524, 0.0], [-9.567, 5.524, 0.0], [0.0, 0.0, 49.688]], "sites_fractional": [["Ga", 0.0009, 0.501, 0.5639], ["Ga", 0.1704, 0.8359, 0.5653], ["Ga", 0.001, 0.002, 0.5659], ["Ga", 0.1746, 0.3371, 0.5638], ["Ga", 0.3323, 0.6609, 0.5622], ["Ga", 0.3344, 0.1657, 0.5647], ["Ga", 0.5028, 0.5009, 0.5637], ["Ga", 0.6601, 0.8405, 0.5646], ["Ga", 0.498, 0.9977, 0.5631], ["Ga", 0.664, 0.3295, 0.5648], ["Ga", 0.8333, 0.6687, 0.5622], ["Ga", 0.8393, 0.1641, 0.5686], ["N", 0.1644, 0.6664, 0.5521], ["N", 0.3342, 0.9998, 0.5504], ["N", 0.1681, 0.1663, 0.552], ["N", 0.3401, 0.4999, 0.5491], ["N", 0.4935, 0.8317, 0.55], ["N", 0.5016, 0.3329, 0.5517], ["N", 0.6694, 0.6751, 0.552], ["N", 0.8334, 0.0001, 0.5521], ["N", 0.6711, 0.1651, 0.5538], ["N", 0.8339, 0.5002, 0.5514], ["N", 0.0021, 0.8344, 0.5528], ["N", 0.0014, 0.3346, 0.5533], ["Ga", 0.1663, 0.6671, 0.5125], ["Ga", 0.3335, 0.0, 0.512], ["Ga", 0.1671, 0.1665, 0.5128], ["Ga", 0.3343, 0.4997, 0.5113], ["Ga", 0.4993, 0.8332, 0.5116], ["Ga", 0.4997, 0.333, 0.5125], ["Ga", 0.6664, 0.6684, 0.5124], ["Ga", 0.8335, 0.0004, 0.5131], ["Ga", 0.6681, 0.1663, 0.5133], ["Ga", 0.8334, 0.4997, 0.5121], ["Ga", 0.001, 0.8346, 0.5128], ["Ga", 0.9998, 0.3329, 0.5132], ["N", 0.0, 0.5, 0.4995], ["N", 0.1667, 0.8333, 0.4995], ["N", 0.0, 0.0, 0.4995], ["N", 0.1667, 0.3333, 0.4995], ["N", 0.3333, 0.6667, 0.4995], ["N", 0.3333, 0.1667, 0.4995], ["N", 0.5, 0.5, 0.4995], ["N", 0.6667, 0.8333, 0.4995], ["N", 0.5, 0.0, 0.4995], ["N", 0.6667, 0.3333, 0.4995], ["N", 0.8333, 0.6667, 0.4995], ["N", 0.8333, 0.1667, 0.4995], ["Ga", 0.0, 0.5, 0.4601], ["Ga", 0.1667, 0.8333, 0.4601], ["Ga", 0.0, 0.0, 0.4601], ["Ga", 0.1667, 0.3333, 0.4601], ["Ga", 0.3333, 0.6667, 0.4601], ["Ga", 0.3333, 0.1667, 0.4601], ["Ga", 0.5, 0.5, 0.4601], ["Ga", 0.6667, 0.8333, 0.4601], ["Ga", 0.5, 0.0, 0.4601], ["Ga", 0.6667, 0.3333, 0.4601], ["Ga", 0.8333, 0.6667, 0.4601], ["Ga", 0.8333, 0.1667, 0.4601], ["N", 0.1667, 0.6667, 0.4473], ["N", 0.3333, 1.0, 0.4473], ["N", 0.1667, 0.1667, 0.4473], ["N", 0.3333, 0.5, 0.4473], ["N", 0.5, 0.8333, 0.4473], ["N", 0.5, 0.3333, 0.4473], ["N", 0.6667, 0.6667, 0.4473], ["N", 0.8333, 1.0, 0.4473], ["N", 0.6667, 0.1667, 0.4473], ["N", 0.8333, 0.5, 0.4473], ["N", 0.0, 0.8333, 0.4473], ["N", 1.0, 0.3333, 0.4473], ["Ga", 0.1667, 0.6667, 0.4079], ["Ga", 0.3333, 1.0, 0.4079], ["Ga", 0.1667, 0.1667, 0.4079], ["Ga", 0.3333, 0.5, 0.4079], ["Ga", 0.5, 0.8333, 0.4079], ["Ga", 0.5, 0.3333, 0.4079], ["Ga", 0.6667, 0.6667, 0.4079], ["Ga", 0.8333, 1.0, 0.4079], ["Ga", 0.6667, 0.1667, 0.4079], ["Ga", 0.8333, 0.5, 0.4079], ["Ga", 0.0, 0.8333, 0.4079], ["Ga", 1.0, 0.3333, 0.4079], ["N", 0.0, 0.5, 0.395], ["N", 0.1667, 0.8333, 0.395], ["N", 0.0, 0.0, 0.395], ["N", 0.1667, 0.3333, 0.395], ["N", 0.3333, 0.6667, 0.395], ["N", 0.3333, 0.1667, 0.395], ["N", 0.5, 0.5, 0.395], ["N", 0.6667, 0.8333, 0.395], ["N", 0.5, 0.0, 0.395], ["N", 0.6667, 0.3333, 0.395], ["N", 0.8333, 0.6667, 0.395], ["N", 0.8333, 0.1667, 0.395], ["Ga", 0.0, 0.5, 0.3556], ["Ga", 0.1667, 0.8333, 0.3556], ["Ga", 0.0, 0.0, 0.3556], ["Ga", 0.1667, 0.3333, 0.3556], ["Ga", 0.3333, 0.6667, 0.3556], ["Ga", 0.3333, 0.1667, 0.3556], ["Ga", 0.5, 0.5, 0.3556], ["Ga", 0.6667, 0.8333, 0.3556], ["Ga", 0.5, 0.0, 0.3556], ["Ga", 0.6667, 0.3333, 0.3556], ["Ga", 0.8333, 0.6667, 0.3556], ["Ga", 0.8333, 0.1667, 0.3556], ["N", 0.1667, 0.6667, 0.3427], ["N", 0.3333, 1.0, 0.3427], ["N", 0.1667, 0.1667, 0.3427], ["N", 0.3333, 0.5, 0.3427], ["N", 0.5, 0.8333, 0.3427], ["N", 0.5, 0.3333, 0.3427], ["N", 0.6667, 0.6667, 0.3427], ["N", 0.8333, 1.0, 0.3427], ["N", 0.6667, 0.1667, 0.3427], ["N", 0.8333, 0.5, 0.3427], ["N", 0.0, 0.8333, 0.3427], ["N", 1.0, 0.3333, 0.3427], ["H", 0.3333, 1.0, 0.3222], ["H", 0.1667, 0.1667, 0.3222], ["H", 0.3333, 0.5, 0.3222], ["H", 0.5, 0.8333, 0.3222], ["H", 0.6667, 0.6667, 0.3222], ["H", 0.6667, 0.1667, 0.3222], ["H", 0.8333, 0.5, 0.3222], ["H", 0.0, 0.8333, 0.3222], ["H", 1.0, 0.3333, 0.3222], ["Ga", 0.0001, 0.4953, 0.0006], ["Ga", 0.1689, 0.8387, 0.0008], ["Ga", 0.9922, 0.9952, 0.0005], ["Ga", 0.1669, 0.328, 0.9998], ["Ga", 0.329, 0.6634, 0.0009], ["Ga", 0.3344, 0.1667, 0.9997], ["Ga", 0.5, 0.4973, 0.9993], ["Ga", 0.6648, 0.8354, 0.0038], ["Ga", 0.5036, 0.0014, 0.9985], ["Ga", 0.662, 0.3303, 0.9991], ["Ga", 0.8383, 0.6641, 0.9987], ["Ga", 0.8332, 0.1695, 0.0021], ["N", 0.1617, 0.6665, 0.0126], ["N", 0.3384, 0.0012, 0.0125], ["N", 0.1628, 0.1595, 0.0124], ["N", 0.3328, 0.4978, 0.0124], ["N", 0.4954, 0.8309, 0.0131], ["N", 0.4995, 0.3336, 0.0143], ["N", 0.6705, 0.6675, 0.0115], ["N", 0.8313, 0.0023, 0.0146], ["N", 0.6651, 0.1668, 0.0131], ["N", 0.8337, 0.4961, 0.0118], ["N", 0.9989, 0.8318, 0.0131], ["N", 0.0041, 0.3354, 0.0141], ["Ga", 0.1654, 0.6666, 0.0522], ["Ga", 0.335, 0.0011, 0.0518], ["Ga", 0.1665, 0.1657, 0.0518], ["Ga", 0.3334, 0.4991, 0.0518], ["Ga", 0.4987, 0.8337, 0.0525], ["Ga", 0.5, 0.3332, 0.0524], ["Ga", 0.6673, 0.6655, 0.0518], ["Ga", 0.834, 0.0012, 0.0532], ["Ga", 0.6657, 0.1669, 0.0521], ["Ga", 0.8329, 0.4989, 0.0517], ["Ga", 0.9996, 0.833, 0.0521], ["Ga", 0.0011, 0.334, 0.0528], ["N", 0.0, 0.5, 0.0652], ["N", 0.1667, 0.8333, 0.0652], ["N", 0.0, 0.0, 0.0652], ["N", 0.1667, 0.3333, 0.0652], ["N", 0.3333, 0.6667, 0.0652], ["N", 0.3333, 0.1667, 0.0652], ["N", 0.5, 0.5, 0.0652], ["N", 0.6667, 0.8333, 0.0652], ["N", 0.5, 0.0, 0.0652], ["N", 0.6667, 0.3333, 0.0652], ["N", 0.8333, 0.6667, 0.0652], ["N", 0.8333, 0.1667, 0.0652], ["Ga", 0.0, 0.5, 0.1045], ["Ga", 0.1667, 0.8333, 0.1045], ["Ga", 0.0, 0.0, 0.1045], ["Ga", 0.1667, 0.3333, 0.1045], ["Ga", 0.3333, 0.6667, 0.1045], ["Ga", 0.3333, 0.1667, 0.1045], ["Ga", 0.5, 0.5, 0.1045], ["Ga", 0.6667, 0.8333, 0.1045], ["Ga", 0.5, 0.0, 0.1045], ["Ga", 0.6667, 0.3333, 0.1045], ["Ga", 0.8333, 0.6667, 0.1045], ["Ga", 0.8333, 0.1667, 0.1045], ["N", 0.1667, 0.6667, 0.1174], ["N", 0.3333, 1.0, 0.1174], ["N", 0.1667, 0.1667, 0.1174], ["N", 0.3333, 0.5, 0.1174], ["N", 0.5, 0.8333, 0.1174], ["N", 0.5, 0.3333, 0.1174], ["N", 0.6667, 0.6667, 0.1174], ["N", 0.8333, 1.0, 0.1174], ["N", 0.6667, 0.1667, 0.1174], ["N", 0.8333, 0.5, 0.1174], ["N", 0.0, 0.8333, 0.1174], ["N", 1.0, 0.3333, 0.1174], ["Ga", 0.1667, 0.6667, 0.1568], ["Ga", 0.3333, 1.0, 0.1568], ["Ga", 0.1667, 0.1667, 0.1568], ["Ga", 0.3333, 0.5, 0.1568], ["Ga", 0.5, 0.8333, 0.1568], ["Ga", 0.5, 0.3333, 0.1568], ["Ga", 0.6667, 0.6667, 0.1568], ["Ga", 0.8333, 1.0, 0.1568], ["Ga", 0.6667, 0.1667, 0.1568], ["Ga", 0.8333, 0.5, 0.1568], ["Ga", 0.0, 0.8333, 0.1568], ["Ga", 1.0, 0.3333, 0.1568], ["N", 0.0, 0.5, 0.1697], ["N", 0.1667, 0.8333, 0.1697], ["N", 0.0, 0.0, 0.1697], ["N", 0.1667, 0.3333, 0.1697], ["N", 0.3333, 0.6667, 0.1697], ["N", 0.3333, 0.1667, 0.1697], ["N", 0.5, 0.5, 0.1697], ["N", 0.6667, 0.8333, 0.1697], ["N", 0.5, 0.0, 0.1697], ["N", 0.6667, 0.3333, 0.1697], ["N", 0.8333, 0.6667, 0.1697], ["N", 0.8333, 0.1667, 0.1697], ["Ga", 0.0, 0.5, 0.2091], ["Ga", 0.1667, 0.8333, 0.2091], ["Ga", 0.0, 0.0, 0.2091], ["Ga", 0.1667, 0.3333, 0.2091], ["Ga", 0.3333, 0.6667, 0.2091], ["Ga", 0.3333, 0.1667, 0.2091], ["Ga", 0.5, 0.5, 0.2091], ["Ga", 0.6667, 0.8333, 0.2091], ["Ga", 0.5, 0.0, 0.2091], ["Ga", 0.6667, 0.3333, 0.2091], ["Ga", 0.8333, 0.6667, 0.2091], ["Ga", 0.8333, 0.1667, 0.2091], ["N", 0.1667, 0.6667, 0.222], ["N", 0.3333, 1.0, 0.222], ["N", 0.1667, 0.1667, 0.222], ["N", 0.3333, 0.5, 0.222], ["N", 0.5, 0.8333, 0.222], ["N", 0.5, 0.3333, 0.222], ["N", 0.6667, 0.6667, 0.222], ["N", 0.8333, 1.0, 0.222], ["N", 0.6667, 0.1667, 0.222], ["N", 0.8333, 0.5, 0.222], ["N", 0.0, 0.8333, 0.222], ["N", 1.0, 0.3333, 0.222], ["H", 0.3333, 1.0, 0.2425], ["H", 0.1667, 0.1667, 0.2425], ["H", 0.3333, 0.5, 0.2425], ["H", 0.5, 0.8333, 0.2425], ["H", 0.6667, 0.6667, 0.2425], ["H", 0.6667, 0.1667, 0.2425], ["H", 0.8333, 0.5, 0.2425], ["H", 0.0, 0.8333, 0.2425], ["H", 1.0, 0.3333, 0.2425], ["O", 0.4593, 0.2677, 0.7968], ["O", 0.421, 0.2939, 0.8701], ["O", 0.2855, 0.2117, 0.6644], ["B", 0.9441, 0.2232, 0.759], ["B", 0.5267, 0.8927, 0.6131], ["O", 0.6089, 0.2554, 0.8602], ["O", 0.2631, 0.0093, 0.6962], ["O", 0.3239, 0.6776, 0.6699], ["O", 0.0907, 0.1629, 0.6981], ["Si", 0.5892, 0.1925, 0.7512], ["O", 0.0015, 0.0087, 0.6021], ["O", 0.7975, 0.6134, 0.6018], ["O", 0.7845, 0.3309, 0.6746], ["O", 0.9107, 0.5401, 0.6506], ["O", 0.1941, 0.9206, 0.7403], ["O", 0.5553, 0.9018, 0.8827], ["O", 0.1558, 0.5537, 0.7926], ["B", 0.787, 0.6067, 0.7125], ["B", 0.2764, 0.802, 0.8536], ["O", 0.2373, 0.1162, 0.7771], ["Si", 0.1217, 0.9838, 0.7595], ["Si", 0.2402, 0.5258, 0.656], ["O", 0.3306, 0.0089, 0.6456], ["O", 0.9759, 0.2509, 0.9195], ["O", 0.8303, 0.6057, 0.9081], ["O", 0.8458, 0.1005, 0.8754], ["B", 0.4546, 0.7797, 0.6619], ["O", 0.1848, 0.0182, 0.896], ["Si", 0.4957, 0.3322, 0.9531], ["B", 0.126, 0.8138, 0.9425], ["Si", 0.4611, 0.4018, 0.8952], ["Si", 0.6073, 0.9352, 0.9438], ["O", 0.0336, 0.3638, 0.7628], ["Si", 0.14, 0.6661, 0.8102], ["O", 0.0018, 0.3313, 0.8102], ["Si", 0.8834, 0.0968, 0.9064], ["Si", 0.1545, 0.2373, 0.6698], ["O", 0.7928, 0.7678, 0.6699], ["O", 0.5382, 0.0007, 0.9622], ["O", 0.4044, 0.0723, 0.8773], ["O", 0.6241, 0.94, 0.7212], ["O", 0.3626, 0.1417, 0.5999], ["O", 0.3444, 0.5132, 0.6353], ["Si", 0.629, 0.3745, 0.7943], ["Si", 0.3471, 0.1096, 0.6709], ["B", 0.3129, 0.5411, 0.9021], ["O", 0.6541, 0.7423, 0.7574], ["B", 0.8109, 0.4927, 0.6042], ["O", 0.7071, 0.3639, 0.6011], ["O", 0.6769, 0.8673, 0.9654], ["O", 0.6358, 0.3319, 0.9631], ["O", 0.176, 0.8827, 0.9648], ["B", 0.6938, 0.3865, 0.8496], ["O", 0.4534, 0.5396, 0.7527], ["O", 0.5462, 0.5243, 0.5996], ["B", 0.5397, 0.9343, 0.857], ["Si", 0.9676, 0.0788, 0.719], ["O", 0.8756, 0.6518, 0.9623], ["O", 0.1923, 0.3972, 0.6764], ["O", 0.0186, 0.8604, 0.7801], ["Si", 0.6197, 0.5787, 0.7555], ["Si", 0.1792, 0.5975, 0.9438], ["O", 0.1896, 0.6779, 0.8409], ["O", 0.6576, 0.2279, 0.7218], ["O", 0.3018, 0.6631, 0.965], ["O", 0.5459, 0.0356, 0.761], ["O", 0.3562, 0.1949, 0.9639], ["O", 0.4887, 0.3279, 0.9203], ["O", 0.0506, 0.1826, 0.6443], ["B", 0.0642, 0.7848, 0.7932], ["B", 0.7348, 0.5475, 0.8878], ["O", 0.8516, 0.2001, 0.9661], ["O", 0.657, 0.021, 0.8428], ["O", 0.8285, 0.5431, 0.6946], ["O", 0.1364, 0.7082, 0.9315], ["O", 0.6224, 0.8825, 0.5985], ["B", 0.7718, 0.8167, 0.646], ["O", 0.8904, 0.1355, 0.7809], ["O", 0.5027, 0.4769, 0.9631], ["B", 0.0625, 0.9656, 0.9093], ["O", 0.8211, 0.9527, 0.6407], ["O", 0.8494, 0.9532, 0.7009], ["O", 0.4385, 0.7556, 0.7543], ["O", 0.7421, 0.0173, 0.9242], ["O", 0.9229, 0.9416, 0.9657], ["O", 0.3351, 0.4324, 0.8991], ["O", 0.0329, 0.4669, 0.9579], ["B", 0.3033, 0.5043, 0.6088], ["O", 0.4693, 0.9755, 0.6021], ["O", 0.3276, 0.6275, 0.5976], ["Si", 0.493, 0.9062, 0.7401], ["B", 0.6177, 0.9444, 0.6939], ["Si", 0.9968, 0.2972, 0.9512], ["B", 0.4771, 0.208, 0.8694], ["B", 0.7952, 0.0762, 0.8497], ["O", 0.8785, 0.1633, 0.6044], ["O", 0.2296, 0.3736, 0.5983], ["O", 0.2155, 0.8466, 0.8726], ["O", 0.0259, 0.0271, 0.7432], ["O", 0.9538, 0.521, 0.6054], ["O", 0.9852, 0.6552, 0.8055], ["O", 0.609, 0.5439, 0.889], ["O", 0.3789, 0.9091, 0.7197], ["Si", 0.8605, 0.7045, 0.9336], ["B", 0.4786, 0.7901, 0.8987], ["O", 0.4439, 0.1987, 0.7511], ["O", 0.0283, 0.844, 0.9261], ["O", 0.9122, 0.1734, 0.7333], ["O", 0.7655, 0.7771, 0.9337], ["O", 0.106, 0.5124, 0.6393], ["Si", 0.6492, 0.2058, 0.6895], ["B", 0.2792, 0.9484, 0.7187], ["O", 0.6911, 0.3042, 0.7736], ["O", 0.6912, 0.7133, 0.628], ["O", 0.8859, 0.1075, 0.8288], ["O", 0.2082, 0.5261, 0.9185], ["O", 0.5113, 0.204, 0.6782], ["B", 0.7975, 0.8693, 0.9547], ["B", 0.268, 0.9796, 0.8822], ["B", 0.9959, 0.5241, 0.6328], ["O", 0.1307, 0.2981, 0.9638], ["O", 0.4763, 0.8422, 0.6377], ["B", 0.8408, 0.4714, 0.6739], ["O", 0.9733, 0.014, 0.9078], ["O", 0.5609, 0.8207, 0.6801], ["O", 0.6803, 0.5316, 0.7303], ["O", 0.2056, 0.8215, 0.7957], ["B", 0.0634, 0.416, 0.7884], ["O", 0.196, 0.8591, 0.6017], ["B", 0.9223, 0.1888, 0.8066], ["B", 0.5088, 0.6843, 0.7548], ["Si", 0.9381, 0.0799, 0.6219], ["O", 0.7707, 0.4966, 0.8662], ["B", 0.6677, 0.6125, 0.6107], ["O", 0.4116, 0.8757, 0.8452], ["B", 0.8336, 0.8265, 0.6946], ["Si", 0.3304, 0.9968, 0.6133], ["O", 0.6532, 0.5209, 0.7824], ["O", 0.7064, 0.4037, 0.8226], ["B", 0.3783, 0.1938, 0.7752], ["O", 0.6495, 0.0652, 0.6807], ["O", 0.3916, 0.6624, 0.8878], ["O", 0.8518, 0.7497, 0.7141], ["O", 0.4909, 0.8074, 0.9257]]}, "definitions": "The barrier for holes is the channel's valence edge less the insulator's, and that for electrons is the insulator's conduction edge less the channel's. By our own rule, the glass's valence edge passes over one filled level for every 20 anions, which in oxides usually puts it 0.2 to 0.7 eV under the highest, and with nitrogen can put it further. Its conduction edge passes over up to as many empty levels that are spread over fewer than ten atoms.", "run_times": ["r²SCAN and HSE06 on the channel's crystal (4 atoms): 11 s on 16 vCPUs (Intel Xeon).", "melt, quench and vibrations of the glass with PET-MAD, 6 runs (127 atoms): 986 to 2,256 s each on 4 vCPUs (AMD EPYC, Intel Xeon).", "r²SCAN relaxation of the glass in the DFT code, 6 runs (127 atoms): 187 to 671 s each on 16 vCPUs (AMD EPYC).", "levels of the glass in the DFT code, once with HSE06 and twice with dielectric-dependent PBE0, 6 runs (127 atoms): 265 to 367 s each on 16 vCPUs (AMD EPYC, Intel Xeon).", "melt and quench of the insulator on the channel with PET-MAD, 10 runs (312 atoms): 804 to 2,173 s each on 16 vCPUs (AMD EPYC, Intel Xeon).", "r²SCAN relaxation of the stack in the DFT code, 10 runs (402 atoms): 399 to 2,012 s each on 16 vCPUs (AMD EPYC, Intel Xeon)."]}